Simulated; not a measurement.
{"formula": "Ba2PdCuSb2", "space_group": "P-6m2", "property": "orbital make-up of the electronic states", "method": {"name": "r²SCAN+rVV10, with Löwdin's projections of the states", "program": "our DFT code", "known_error": "In our tests on 61 crystals, our DFT code and VASP agreed within 0.05 eV on a centre and 1 point on a share nine times in ten, but another choice of orbitals often changes a share by 10 to 60% of itself, and typically moves a centre by 0.1 eV, or by 0.3 for an early metal's d and 0.7 for a metal's p."}, "notes": ["Our DFT code projects the states on free atoms' orbitals, made orthogonal by Löwdin's method, and our own script averages over energy, so counts and shares are approximate.", "A shell's centre is the mean energy of the middle 80% of its filled states, over all its element's atoms, and its marks are the means around their 10% and 90% points. Its count includes its share of the bonds, so a formally empty shell has one too.", "Energies are from the Fermi level, and states are counted down to −12 eV, or −17 for Ba 5p, Sb 5s and Sb 5p. A shell may have gaps between its marks, so its centre is a mean and needn't be a level. Weight in a distant band can pull a mark far out, and the centre too.", "Densities of states are of both spins, and are converged to about 5%, except beside narrow peaks and in dips. Those at the Fermi level are averaged over about 0.1 eV, so beside a steep edge they take in its tail.", "The rest of the states lies in shells that aren't named, such as most elements' outer s, or in no orbital, as between the atoms. Most metals' empty p shells aren't projected on, so their neighbours' counts and shares take in part of that weight.", "The empty d shell of Ba is projected on for the shares, and not for the counts.", "The d shell of Ba is wide enough to take in part of the neighbours' states, so its weight at the Fermi level can be too high.", "These states are calculated without spin–orbit coupling, which would split Ba 5p and Sb 5p."], "structure": {"cell": {"a": 4.568, "c": 9.72}, "sites": [["Ba", "2g", 0, 0, 0.2462], ["Pd", "1c", "1/3", "2/3", 0], ["Cu", "1f", "2/3", "1/3", 0.5], ["Sb", "1d", "1/3", "2/3", 0.5], ["Sb", "1e", "2/3", "1/3", 0]], "relaxed_in": "r²SCAN+rVV10", "starting_structure": "a calculated one from the Open Quantum Materials Database"}, "values": {"filled_shells": {"Ba 5p": {"electrons_per_atom": 6.0, "centre_eV": -13.37, "lower_mark_eV": -13.6, "upper_mark_eV": -12.9}, "Pd 4d": {"electrons_per_atom": 9.5, "centre_eV": -2.55, "lower_mark_eV": -3.7, "upper_mark_eV": -1.2}, "Cu 3d": {"electrons_per_atom": 9.8, "centre_eV": -2.58, "lower_mark_eV": -3.2, "upper_mark_eV": -1.8}, "Sb 5s": {"electrons_per_atom": 1.7, "centre_eV": -9.0, "lower_mark_eV": -9.5, "upper_mark_eV": -6.1}, "Sb 5p": {"electrons_per_atom": 4.4, "centre_eV": -2.06, "lower_mark_eV": -4.0, "upper_mark_eV": -0.4}}, "states_at_the_fermi_level_per_eV_per_atom": 0.24, "mean_states_per_eV_per_atom_in_ranges_from_the_fermi_level": {"−1.5 to 0 eV": 0.77, "−0.3 to 0 eV": 0.56, "0 to 0.3 eV": 0.22, "0 to 1.5 eV": 0.31}, "shares_at_the_fermi_level_percent": {"Sb 5p": 51, "Ba 5d": 18, "Pd 4d": 15, "Cu 3d": 8, "Sb 5s": 2, "the rest": 7}, "states_at_the_fermi_level_per_eV_per_atom_of_its_element": {"Ba 5d": 0.13, "Pd 4d": 0.22, "Cu 3d": 0.12, "Sb 5s": 0.011, "Sb 5p": 0.37}}, "ground_state": {"method": "r²SCAN+rVV10", "program": "our DFT code", "energy_above_hull_meV_per_atom": 0, "magnetic_order": "none"}, "notes_on_the_results": {"notes": ["Within 1.5 eV of the Fermi level the density of states, per eV and atom and averaged over about 0.1 eV, is highest (1.03) at −1.00 eV. Within 1.5 eV of the Fermi level it is lowest (0.11) at +0.60 eV."]}, "run_times": {"this_property": ["Our DFT code, r²SCAN+rVV10 single point with density of states, 2 runs (6 atoms, 324 k-points, 2,023-point k-mesh for the density of states): 20 s each on 16 vCPUs (AMD EPYC).", "Of these, the runs added for the analysis of the shells (methods run: r²SCAN+rVV10) used 5.3 vCPU-minutes.", "Of these, the runs added for the analysis of the Fermi level (methods run: r²SCAN+rVV10) used 5.3 vCPU-minutes.", "A calculation may also rest on runs that weren't added for it."]}}